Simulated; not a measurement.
{"formula": "CaRh2Ga3", "space_group": "Cmcm", "property": "electric field gradients and quadrupole couplings", "method": {"name": "r²SCAN", "program": "dft", "known_error": "In our tests on 74 crystals, 83 quadrupole couplings of various elements lay typically 10% from the measured ones, and within 25% four times in five, though small ones can be far off."}, "notes": ["The gradients are for atoms at rest. Vzz is the tensor's principal value of largest size. A coupling is the size of eQVzz/h, for the isotope's tabulated quadrupole moment Q (Stone, IAEA, INDC(NDS)-0833, 2021). A site's number counts its element's sites in the structure's order."], "caution": "Some of these results are doubtful; see the notes after them.", "structure": {"cell": {"a": 9.726, "b": 7.792, "c": 5.639}, "sites": [["Ca", "4c", 0, 0.1528, 0.25], ["Rh", "8e", 0.2904, 0, 0], ["Ga", "4c", 0, 0.5431, 0.25], ["Ga", "8g", 0.1825, 0.78, 0.25]], "relaxed_in": "r²SCAN", "starting_structure": "a calculated one from the Open Quantum Materials Database"}, "values": {"sites": {"Ca": {"Vzz_1e21_V_per_m2": -2.01, "asymmetry": 0.56, "isotope": "43Ca", "quadrupole_coupling_size_MHz": 1.99, "highest_NQR_line_MHz": 0.412}, "Rh": {"Vzz_1e21_V_per_m2": -6.67, "asymmetry": 0.45}, "Ga1": {"Vzz_1e21_V_per_m2": -9.89, "asymmetry": 0.65, "Vzz_axis": "along a", "isotope": "69Ga", "quadrupole_coupling_size_MHz": 40.9, "highest_NQR_line_MHz": 21.8}, "Ga2": {"Vzz_1e21_V_per_m2": -8.68, "asymmetry": 0.81, "Vzz_axis": "at 38° to its shortest bond (to Rh)", "isotope": "69Ga", "quadrupole_coupling_size_MHz": 35.9, "highest_NQR_line_MHz": 19.8}}}, "ground_state": {"method": "r²SCAN", "program": "dft", "energy_above_hull_meV_per_atom": 0, "magnetic_order": "none"}, "notes_on_the_results": {"notes": ["By Löwdin's projections, Ga1's p orbital along the axis of Vzz holds 0.82 electrons, and the two across it 0.72 each on average; Ga2's p orbital along the axis of Vzz holds 0.80 electrons, and the two across it 0.71 each on average. These counts move charge from anions to cations, so they compare only between sites with like neighbours, and to about 0.03 electron. In our tests an imbalance of under 0.2 electron followed the gradient poorly.", "At Ca and Rh, a coarser mesh of k-points may change the gradient by up to a quarter, or by 0.04 × 10²¹ V/m² where it is small.", "Where the asymmetry is near 1, Vzz's sign and axis say little."]}, "run_times": {"this_property": ["r²SCAN single point with electric field gradients, 2 runs (12 atoms): 17 s (420 k-points) and 22 s (900 k-points) on 16 vCPUs (AMD EPYC).", "r²SCAN single point (12 atoms, 420 k-points): 15 s on 16 vCPUs (AMD EPYC).", "Together these used 14 vCPU-minutes."]}}